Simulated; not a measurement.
{"formula": "Zr4Ta2Al3C3", "space_group": "C2/c", "property": "Bader charges", "method": {"name": "r²SCAN, with Bader's analysis of the density", "program": "our DFT code", "known_error": "In our tests on over 100 crystals, our DFT code's and VASP's mean charges of an element differed by 0.01 e in the median, and by about 0.3 e at most, in perchlorates, where our DFT code's match a calculation with all the electrons."}, "notes": ["A Bader charge is not an oxidation state: in a salt it's usually smaller, and in an alloy it also counts how the atoms share the space.", "Our own script averages the atoms' charges, and gives any maximum of the density on a bond between two like atoms of a non-metal or metalloid to those atoms.", "Electrons between the atoms, as in an electride, count as an atom's unless the density has a maximum there.", "The values leave out spin–orbit coupling."], "structure": {"cell": {"a": 9.73, "b": 5.623, "c": 14.515, "beta": 102.97}, "sites": [["Zr", "8f", 0.1146, 0.0788, 0.0935], ["Zr", "8f", 0.2165, 0.0856, 0.4065], ["Ta", "8f", 0.0588, 0.4145, 0.9196], ["Al", "4e", 0, 0.874, 0.25], ["Al", "8f", 0.1454, 0.4378, 0.2489], ["C", "4c", 0.25, 0.25, 0], ["C", "8f", 0.081, 0.257, 0.5001]], "relaxed_in": "r²SCAN", "starting_structure": "a calculated one from the Open Quantum Materials Database"}, "values": {"mean_charges_e": {"Zr": 1.56, "Ta": 1.09, "Al": -0.72, "C": -2.09}, "mean_basin_volumes_Å3": {"Zr": 14.1, "Ta": 15.8, "Al": 22.1, "C": 13.0}}, "ground_state": {"method": "r²SCAN", "program": "our DFT code", "energy_above_hull_meV_per_atom": 29, "magnetic_order": "none"}, "run_times": {"this_property": ["Our DFT code, r²SCAN single point with Bader charges (24 atoms, 243 k-points): 32 s on 16 vCPUs (AMD EPYC)."]}}